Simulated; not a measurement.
{"formula": "MnCo4Ge6", "space_group": "I-42m", "property": "Bader charges", "method": {"name": "r²SCAN, with Bader's analysis of the density", "program": "our DFT code", "known_error": "In our tests on over 100 crystals, our DFT code's and VASP's mean charges of an element differed by 0.01 e in the median, and by about 0.3 e at most, in perchlorates, where our DFT code's match a calculation with all the electrons."}, "notes": ["A Bader charge is not an oxidation state: in a salt it's usually smaller, and in an alloy it also counts how the atoms share the space.", "Our own script averages the atoms' charges, and gives any maximum of the density on a bond between two like atoms of a non-metal or metalloid to those atoms.", "Electrons between the atoms, as in an electride, count as an atom's unless the density has a maximum there.", "The remaining notes are on the crystal's structure and ground state.", "r²SCAN puts the magnetic metals Cr, Fe and Co too low in energy beside many of their compounds, so one that has been made can seem unstable, most of all where that element is among its competing phases.", "r²SCAN can give a metal moments that are too large, or that the real one lacks, and can choose the wrong order."], "caution": "The crystal's structure or ground state is in some doubt; see the notes after the results.", "structure": {"cell": {"a": 6.077, "c": 8.584}, "sites": [["Mn", "2a", 0, 0, 0], ["Co", "8i", 0.1829, 0.1829, 0.4226], ["Ge", "4c", 0, 0.5, 0], ["Ge", "8i", 0.1628, 0.1628, 0.7082]], "relaxed_in": "r²SCAN", "starting_structure": "a calculated one from the Alexandria database"}, "values": {"mean_charges_e": {"Mn": 0.91, "Co": -0.36, "Ge": 0.09}, "mean_basin_volumes_Å3": {"Mn": 12.9, "Co": 12.2, "Ge": 16.1}}, "ground_state": {"method": "r²SCAN", "program": "our DFT code", "energy_above_hull_meV_per_atom": 66, "magnetic_order": "ferromagnetic", "kind_of_order_is_decided_in_this_method": false}, "notes_on_the_results": {"notes": ["The remaining notes are on the crystal's structure and ground state.", "The magnetic order is undecided, since the lowest states are too close to rank with confidence."]}, "run_times": {"this_property": ["Our DFT code, r²SCAN single point with Bader charges (11 atoms, 8×8×8 k-mesh, spin-polarised): 37 s on 16 vCPUs (AMD EPYC)."]}}